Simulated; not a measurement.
{"title": "GaCl₃(g) → GaCl₂* + Cl*, at the two atoms of one dimer (bare Ge and bare Ge) on otherwise Cl-covered Ge(001)-2×1", "sort": "dissociative adsorption", "process": "epitaxy on Ge from the vapour, or its doping, pretreatment or contamination", "equation": "GaCl₃(g) → GaCl₂* + Cl*", "surface": "Cl-covered Ge(001)-2×1: rows of dimers, eight to a cell. Each dangling bond bears Cl, except at the reacting site. The site is the two atoms of one dimer (Ge and Ge), which are bare. What it costs to uncover a site isn't counted. In the equation, * marks a group on the surface.", "molecules": ["gallium trichloride"], "series": [{"series": "dissociative adsorption, as the cover of the other sites changes (reaction: GaCl₃(g) → GaCl₂* + Cl*; crystal: Ge; face: (001)-2×1; at the two atoms of one dimer (bare Ge and bare Ge))", "what_changes": "the cover of the other sites", "here": "Cl"}, {"series": "dissociative adsorption, as the crystal changes (reaction: GaCl₃(g) → GaCl₂* + Cl*; face: (001)-2×1; cover of the other sites: Cl; site: the two atoms of one dimer)", "what_changes": "the crystal", "here": "Ge, at the two atoms of one dimer (bare Ge and bare Ge)"}, {"series": "dissociative adsorption, as the reaction changes (crystal: Ge; face: (001)-2×1; cover of the other sites: Cl; at the two atoms of one dimer (bare Ge and bare Ge))", "what_changes": "the reaction", "here": "GaCl₃(g) → GaCl₂* + Cl*"}], "method": {"slab": "The slab has 7 atomic layers, and was built at the bulk's r²SCAN+rVV10 lattice constants. Its lowest two layers are held, as is the underside's ending of H. The top's reconstruction and cover were chosen, and weren't tested against others. For this record DFT relaxed all but the 64 held atoms of the slab's 158 (Ge₁₁₂H₃₂Cl₁₄), in a periodic cell of 16.00 by 16.00 Å at 90° (2.56 nm²) that is 27.5 Å high.", "dft": "Plane-wave PAW DFT in our DFT code, with a cutoff of 510 eV (around which the plane waves fade out), the single k-point (0.25, 0.25), Gaussian smearing of 0.02 eV and a dipole correction. Each gas is one molecule in a box, at the same cutoff. Structures were converged on r²SCAN+rVV10's own forces, to 0.03 eV/Å unless a doubt says otherwise, by our optimiser, in which a learned potential only chooses the next point. Each energy is then a single point with a search for lower electronic states, magnetic ones included. The values in HSE06-D3(BJ), rev-vdW-DF2 and RPBE are such single points on r²SCAN+rVV10's structures, and not those methods' own minima or saddles. RPBE has no dispersion term, so can put a state that dispersion binds, as it does a large adsorbed molecule, far too high.", "search": "Paths were searched with the potential PET-MAD (PET-MAD-S 1.6, learned from r²SCAN without spin), with D3(BJ) added. From 2 choices of reacting atoms it relaxed 108 poses with the bonds half made, tried to climb from 14 of them to saddles, and drove the bonds from 10 other starts, and found 7 paths, repeats included. 2 of the lowest paths were then tried in DFT. The record gives one that runs downhill from the gas if there is one, and otherwise the lowest, preferring those without side reactions. Each saddle has a negative curvature in DFT, and was followed down on both sides. A lower path, or another reaction altogether, may exist. Any barrier between the gas and the path's start wasn't searched for in DFT.", "clusters": "A value “on a cluster” is the slab's in HSE06-D3(BJ), plus the named method's less HSE06-D3(BJ)'s on H12Cl3GaGe9, which is cut from each structure around the reacting atoms, with H on its 12 cut bonds. A gas is its own cluster. Those runs are our DFT code's, all-electron and scalar-relativistic, with the functionals in x2c-TZVPPall with added diffuse functions, and with no counterpoise correction. Whatever the cluster leaves out, such as most of a molecule's binding by dispersion, stays the hybrid's. As a test of the cut, the change from r²SCAN+rVV10 to HSE06-D3(BJ) in the reaction energy differs by 0.06 eV between cluster and slab, or 3% of that value.", "zero_point_terms": "They are harmonic, from the vibrations of 10 atoms at and around the reacting bonds, with all the others held. Each is for r²SCAN+rVV10's own states, and needn't suit a method whose value is between others.", "warnings": "The optimiser's points go through the program's interface for dynamics, which can warn of a trajectory's energy whenever the search jumps to an unrelated structure. A real change of electronic state at a given structure shows against its single point, and is then listed as a doubt."}, "known_errors": ["This sort of step missed our check against measurements. Against 3 measured activation energies of hydrides' and HCl's sticking on Si(001) and Ge(001), with zero-point terms added and the lowest of our mechanisms for each, r²SCAN+rVV10 was off by 0.33 eV on average (98% of their mean size), and too low in each. On the same structures the error was 0.26 eV (77%) in HSE06-D3(BJ), 0.21 eV (62%) in rev-vdW-DF2, 0.19 eV (57%) in RPBE. An apparent activation energy of sticking is only a rough measure of the saddle's energy from the gas.", "In 94 random steps of this kind, a second search with two to four times the tries found a path more than 0.1 eV lower, or one with no barrier, in 6, where barriers averaged 1.0 eV. Six slower ones hadn't ended, and neither search can find a mechanism that wasn't among its routes.", "On our structures, mostly of non-metals, VASP's single points repeated 133 of r²SCAN+rVV10's barriers to 0.008 eV on average (1% of their mean size), and 159 reaction energies to 0.012 eV (1%). A finer k-mesh moved such values by under 0.01 eV on average (under 1%), and by 0.17 eV at most.", "Energies are electronic ones, extrapolated to no smearing, with no zero-point, thermal or entropy terms and no spin–orbit coupling. They hold for this slab and coverage, and the slab's size wasn't varied for this case."], "doubts": ["Some of these results are doubtful; see the notes after them."], "reacting_bonds": {"site_and_mechanism": "GaCl₂ goes to a surface Ge atom and Cl to the other", "bonds_to_form": ["Ga159–Ge12", "Cl160–Ge11"], "bonds_to_break": ["Ga159–Cl160"]}, "outcome": "One saddle was found on the path.", "values": [{"quantity": "barrier, for a later part of the step", "definition": "The energy of the saddle less that of the path's start.", "eV": {"r²SCAN+rVV10": 0.04, "HSE06-D3(BJ)": 0.03, "rev-vdW-DF2": 0.02, "RPBE": -0.01, "ωB97M-V on a cluster": 0.01}, "agreement": "The slab's 3 methods with dispersion span 0.02 eV.", "zero_point_term_to_add_eV": {"r²SCAN+rVV10": 0.0}}, {"quantity": "saddle's energy from the gas, for a later part of the step", "definition": "The energy of the saddle less that of the reactants apart. It's negative where the saddle lies below the gas's level.", "eV": {"r²SCAN+rVV10": -1.65, "HSE06-D3(BJ)": -1.77, "rev-vdW-DF2": -1.28, "RPBE": -0.4, "ωB97M-V on a cluster": -1.71}, "agreement": "The slab's 3 methods with dispersion agree on the sign, and span 0.49 eV, or 30% of r²SCAN+rVV10's value. RPBE, without dispersion, has the same sign as r²SCAN+rVV10.", "zero_point_term_to_add_eV": {"r²SCAN+rVV10": 0.03}}, {"quantity": "reverse barrier, for a part of the step", "definition": "The energy of the saddle less that of the path's end.", "eV": {"r²SCAN+rVV10": 0.09, "HSE06-D3(BJ)": 0.11, "rev-vdW-DF2": 0.09, "RPBE": 0.14, "ωB97M-V on a cluster": 0.1}, "agreement": "The slab's 3 methods with dispersion span 0.02 eV.", "zero_point_term_to_add_eV": {"r²SCAN+rVV10": 0.0}}, {"quantity": "reaction energy", "definition": "The energy of the path's end less that of the reactants apart. It's negative where the step releases energy. The product is the minimum in which this path ends, and may not be the lowest.", "eV": {"r²SCAN+rVV10": -1.74, "HSE06-D3(BJ)": -1.88, "rev-vdW-DF2": -1.37, "RPBE": -0.54, "ωB97M-V on a cluster": -1.81}, "agreement": "The slab's 3 methods with dispersion agree on the sign, and span 0.51 eV, or 29% of r²SCAN+rVV10's value. RPBE, without dispersion, has the same sign as r²SCAN+rVV10.", "zero_point_term_to_add_eV": {"r²SCAN+rVV10": 0.03}}], "rate_constants": {"about": "log₁₀ of rates in s⁻¹ over one saddle at one site, by harmonic transition-state theory. Each takes its method's energies, and r²SCAN+rVV10's quantum vibrations of the atoms that the zero-point terms cover, with those under 50 cm⁻¹ raised to that. The spread is that of the methods with dispersion. It isn't the whole error, since tunnelling, other paths, anharmonic motion and the other atoms' entropy are left out. None is given where a barrier is too low for the theory, or from a molecule that the method binds by under 3kT. They haven't been checked against measurements, and aren't rates of growth or etching.", "tables": [{"of": "From the path's start over the saddle. The molecule can desorb instead, so this doesn't rank gases by how readily they react. That saddle is only a later part's, and an earlier one may lie higher.", "rates": [{"celsius": 300, "log10_per_second": {"r²SCAN+rVV10": 12.1, "HSE06-D3(BJ)": null, "rev-vdW-DF2": null, "RPBE": null, "ωB97M-V on a cluster": null}}, {"celsius": 400, "log10_per_second": {"r²SCAN+rVV10": 12.2, "HSE06-D3(BJ)": null, "rev-vdW-DF2": null, "RPBE": null, "ωB97M-V on a cluster": null}}, {"celsius": 500, "log10_per_second": {"r²SCAN+rVV10": 12.2, "HSE06-D3(BJ)": null, "rev-vdW-DF2": null, "RPBE": null, "ωB97M-V on a cluster": null}}]}, {"of": "Backwards from the path's end over the saddle. That saddle is only a later part's, and an earlier one may lie higher.", "rates": [{"celsius": 300, "log10_per_second": {"r²SCAN+rVV10": 11.4, "HSE06-D3(BJ)": 11.2, "rev-vdW-DF2": 11.4, "RPBE": 11.0, "ωB97M-V on a cluster": 11.3}, "spread_in_decades": 0.2}, {"celsius": 400, "log10_per_second": {"r²SCAN+rVV10": 11.5, "HSE06-D3(BJ)": 11.3, "rev-vdW-DF2": 11.5, "RPBE": 11.1, "ωB97M-V on a cluster": 11.4}, "spread_in_decades": 0.2}, {"celsius": 500, "log10_per_second": {"r²SCAN+rVV10": 11.6, "HSE06-D3(BJ)": 11.4, "rev-vdW-DF2": 11.6, "RPBE": 11.3, "ωB97M-V on a cluster": 11.5}, "spread_in_decades": 0.2}]}]}, "notes": ["In the potential, 3 of the 7 paths that were found reached the product with no saddle."], "states": {"about": "All of these are r²SCAN+rVV10's, unless a key names another method. An atom's number is its place in the cell, and a bonded neighbour is any atom within about 1.3 times the sum of the covalent radii, which at a saddle can be a mere contact. Energies count from the surface before the step, with any arriving gas far away. An imaginary wavenumber is from DFT's curvature along a direction that the optimiser's model gave, so its size is a lower limit. Bader's charges are left out where their basins were doubtful, and on a slab with covalent bonds between like atoms, where their signs can mislead. Löwdin's are on another scale, and are too positive by the electrons that their orbitals miss, as their mean shows. A slab's gap and edges are those of the whole thin slab at its k-points, surface states and underside included, so they aren't the material's own. Those points omit Γ, so they can overstate even the slab's gap, and serve only to compare states. Where a molecule has no bound empty level, its LUMO is a state of its box. The dipole is the whole cell's, and is positive where its positive end is on top.", "in_order": [{"state": "the surface before the step", "is": "a minimum", "bonded_neighbours_Å": {"Ge11": "Ge23 2.43, Ge27 2.44, Ge12 2.53", "Ge12": "Ge11 2.53, Ge28 2.53, Ge24 2.53"}, "loewdin_charges_e": {"Ge11": 0.26, "Ge12": 0.01, "mean of all atoms": 0.03}, "gap_eV": {"r²SCAN+rVV10": 1.1, "HSE06-D3(BJ)": 1.51}, "band_edges_from_the_vacuum_eV": {"r²SCAN+rVV10": {"highest_filled": -6.46, "lowest_empty": -5.36}, "HSE06-D3(BJ)": {"highest_filled": -6.7, "lowest_empty": -5.19}}, "dipole_e_Å": -1.9}, {"state": "the arriving gas", "is": "a molecule of GaCl₃", "lengths_Å": {"Ga159–Cl160": 2.1}, "bonded_neighbours_Å": {"Ga159": "Cl160 2.10, Cl161 2.10, Cl162 2.10", "Cl160": "Ga159 2.10"}, "loewdin_charges_e": {"Ga159": 0.85, "Cl160": -0.21, "mean of all atoms": 0.05}, "homo_lumo_gap_eV": {"r²SCAN+rVV10": 5.66, "HSE06-D3(BJ)": 6.6}}, {"state": "the path's start", "is": "a minimum", "energy_eV": -1.69, "lengths_Å": {"Ga159–Ge12": 2.48, "Cl160–Ge11": 2.25, "Ga159–Cl160": 2.58}, "bonded_neighbours_Å": {"Ge11": "Cl160 2.25, Ge23 2.43, Ge27 2.44, Ge12 2.50", "Ge12": "Ge24 2.46, Ge28 2.47, Ge11 2.50, Ga159 2.48", "Ga159": "Cl162 2.12, Cl161 2.13, Cl160 2.58, Ge12 2.48", "Cl160": "Ge11 2.25, Ga159 2.58"}, "loewdin_charges_e": {"Ge11": 0.28, "Ge12": -0.05, "Ga159": 0.57, "Cl160": -0.12, "mean of all atoms": 0.03}, "gap_eV": {"r²SCAN+rVV10": 1.74, "HSE06-D3(BJ)": 2.14}, "dipole_e_Å": -2.19}, {"state": "the saddle", "is": "a saddle", "energy_eV": -1.65, "lengths_Å": {"Ga159–Ge12": 2.44, "Cl160–Ge11": 2.2, "Ga159–Cl160": 3.07}, "angles_deg": {"Cl160–Ga159–Ge12": 81, "Ga159–Cl160–Ge11": 84}, "imaginary_wavenumber_per_cm": 37, "bonded_neighbours_Å": {"Ge11": "Cl160 2.20, Ge23 2.44, Ge27 2.45, Ge12 2.50", "Ge12": "Ga159 2.44, Ge28 2.46, Ge24 2.46, Ge11 2.50", "Ga159": "Cl162 2.12, Cl161 2.13, Ge12 2.44", "Cl160": "Ge11 2.20"}, "loewdin_charges_e": {"Ge11": 0.31, "Ge12": -0.06, "Ga159": 0.59, "Cl160": -0.18, "mean of all atoms": 0.03}, "gap_eV": {"r²SCAN+rVV10": 1.74, "HSE06-D3(BJ)": 2.14}, "dipole_e_Å": -2.15}, {"state": "the path's end", "is": "a minimum", "energy_eV": -1.74, "lengths_Å": {"Ga159–Ge12": 2.43, "Cl160–Ge11": 2.16, "Ga159–Cl160": 4.01}, "bonded_neighbours_Å": {"Ge11": "Cl160 2.16, Ge23 2.44, Ge27 2.45, Ge12 2.53", "Ge12": "Ga159 2.43, Ge24 2.46, Ge28 2.47, Ge11 2.53", "Ga159": "Cl162 2.12, Cl161 2.12, Ge12 2.43", "Cl160": "Ge11 2.16"}, "loewdin_charges_e": {"Ge11": 0.34, "Ge12": -0.07, "Ga159": 0.61, "Cl160": -0.2, "mean of all atoms": 0.03}, "gap_eV": {"r²SCAN+rVV10": 1.74, "HSE06-D3(BJ)": 2.14}, "dipole_e_Å": -2.13}]}, "structures": {"about": "Positions in Å of the reacting groups and the atoms that hold them, with the vacuum along +z. The slab is periodic in its plane, so two bonded atoms may be printed a cell apart. The minima and saddles are r²SCAN+rVV10's.", "the path's start": "Ge11 8.81 7.98 15.19; Ge12 11.29 7.98 15.49; Ge23 8.08 5.96 14.05; Ge24 11.90 6.03 14.12; Ge27 8.09 10.04 14.10; Ge28 11.91 9.96 14.15; Ga159 10.81 8.05 17.92; Cl160 8.29 7.86 17.38; Cl161 10.71 9.98 18.81; Cl162 11.07 6.43 19.27", "the saddle": "Ge11 8.80 7.97 15.27; Ge12 11.29 8.00 15.44; Ge23 8.09 5.98 14.05; Ge24 11.91 6.02 14.12; Ge27 8.09 10.02 14.13; Ge28 11.91 9.98 14.12; Ga159 11.24 8.17 17.88; Cl160 8.24 7.76 17.38; Cl161 10.59 10.00 18.74; Cl162 11.97 6.76 19.27", "the path's end": "Ge11 8.73 7.99 15.30; Ge12 11.25 7.99 15.47; Ge23 8.09 6.00 14.04; Ge24 11.89 6.03 14.12; Ge27 8.10 10.00 14.07; Ge28 11.89 9.95 14.11; Ga159 11.72 8.07 17.86; Cl160 7.76 7.91 17.23; Cl161 10.50 9.32 19.06; Cl162 13.17 6.96 18.92"}, "notes_on_the_results": {"doubts": ["At the path's start Ga159–Cl160 parted already. No saddle was located for that, and one may lie higher.", "Another proposed path, which might be lower, came to nothing in DFT. The path has a hump, at which no saddle was found."]}, "run_times": ["relaxations with the learned potential PET-MAD and D3(BJ) (158 atoms): 47 s on 8 vCPUs (AMD EPYC).", "r²SCAN+rVV10 relaxation in our DFT code, with the learned potential PET-MAD choosing the steps, 5 runs (158 to 162 atoms): 113 to 272 s each on 16 vCPUs (AMD EPYC, Intel Xeon 6975P-C).", "r²SCAN+rVV10 single point in our DFT code, with a search for lower electronic states, 8 runs (158 to 162 atoms): 208 to 614 s each on 16 vCPUs (AMD EPYC, AMD EPYC 9755, Intel Xeon).", "search for the step's paths with the learned potential PET-MAD and D3(BJ) (162 atoms): 1,923 s on 16 vCPUs (AMD EPYC).", "r²SCAN+rVV10 relaxation of a molecule in our DFT code, with the learned potential PET-MAD choosing the steps (4 atoms): 15 s on 8 vCPUs (AMD EPYC).", "r²SCAN+rVV10 single point of a molecule in our DFT code, with a search for lower electronic states (4 atoms): 17 s on 8 vCPUs (AMD EPYC).", "r²SCAN+rVV10 search for saddles and their ends in our DFT code, with the learned potential PET-MAD choosing the steps (162 atoms): 10,425 s on 16 vCPUs (Intel Xeon 6975P-C).", "rev-vdW-DF2 single point of a molecule in our DFT code, with a search for lower electronic states (4 atoms): 13 s on 8 vCPUs (AMD EPYC).", "RPBE single point of a molecule in our DFT code, with a search for lower electronic states (4 atoms): 8 s on 8 vCPUs (AMD EPYC).", "HSE06-D3(BJ) single point of a molecule in our DFT code, with a search for lower electronic states (4 atoms): 15 s on 8 vCPUs (AMD EPYC).", "rev-vdW-DF2 single point in our DFT code, with a search for lower electronic states (158 atoms): 143 s on 16 vCPUs (AMD EPYC).", "RPBE single point in our DFT code, with a search for lower electronic states (158 atoms): 155 s on 16 vCPUs (AMD EPYC).", "HSE06-D3(BJ) single point in our DFT code, with a search for lower electronic states (158 atoms): 40 s on one H200.", "rev-vdW-DF2 single points on 3 structures in our DFT code, with a search for lower electronic states (162 atoms): 1,140 s on 16 vCPUs (Intel Xeon).", "RPBE single points on 3 structures in our DFT code, with a search for lower electronic states (162 atoms): 663 s on 16 vCPUs (AMD EPYC).", "HSE06-D3(BJ) single points on 3 structures in our DFT code, with a search for lower electronic states (162 atoms): 126 s on one H100.", "r²SCAN+rVV10 force constants by finite differences in our DFT code, 4 runs (158 to 162 atoms): 837 to 3,406 s each on 16 vCPUs (AMD EPYC, Intel Xeon 6975P-C).", "r²SCAN+rVV10 force constants by finite differences in our DFT code (4 atoms): 50 s on 8 vCPUs (AMD EPYC).", "single points of a molecule or a capped cluster in HSE06-D3(BJ), ωB97M-V, r²SCAN+rVV10, in a triple-zeta basis, in our DFT code, 2 runs (4 to 21 atoms): 9 to 35 s each on 8 vCPUs (AMD EPYC).", "single points of a molecule or a capped cluster in HSE06-D3(BJ), ωB97M-V, r²SCAN+rVV10, in a triple-zeta basis, in our DFT code, 3 runs (25 atoms): 56 to 85 s each on 16 vCPUs (AMD EPYC, Intel Xeon, Intel Xeon 6975P-C)."]}